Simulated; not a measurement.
{"formula": "CdAl4As4S", "space_group": "R3m", "property": "Bader charges", "method": {"name": "r²SCAN, with Bader's analysis of the density", "program": "our DFT code", "known_error": "In our tests on over 100 crystals, our DFT code's and VASP's mean charges of an element differed by 0.01 e in the median, and by about 0.3 e at most, in perchlorates, where our DFT code's match a calculation with all the electrons."}, "notes": ["Sites are numbered by element in the order of the structure's list, and are given only where an element's atoms differ by 0.05 e or more.", "A Bader charge is not an oxidation state: in a salt it's usually smaller, and in an alloy it also counts how the atoms share the space.", "Our own script averages the atoms' charges, and gives any maximum of the density on a bond between two like atoms of a non-metal or metalloid to those atoms.", "The remaining notes are on the crystal's structure and ground state.", "The gap in r²SCAN is typically 20 to 30% too narrow, by our tests."], "values": {"mean_charges_e": {"Cd": 0.81, "Al": 2.1, "As": -2.0, "S": -1.2}, "charges_of_unlike_sites_e": {"Al1": 2.08, "Al2": 2.15, "Al3": 2.08, "Al4": 2.08, "As1": -2.08, "As2": -2.07, "As3": -2.08, "As4": -1.76}, "mean_basin_volumes_Å3": {"Cd": 21.3, "Al": 7.3, "As": 38.2, "S": 29.3}}, "structure": {"cell": {"a": 4.029, "c": 49.658}, "sites": [["Cd", "3a", 0, 0, 0], ["Al", "3a", 0, 0, 0.1995], ["Al", "3a", 0, 0, 0.4012], ["Al", "3a", 0, 0, 0.5988], ["Al", "3a", 0, 0, 0.8002], ["As", "3a", 0, 0, 0.1498], ["As", "3a", 0, 0, 0.549], ["As", "3a", 0, 0, 0.7505], ["As", "3a", 0, 0, 0.948], ["S", "3a", 0, 0, 0.3555]], "relaxed_in": "r²SCAN", "starting_structure": "a calculated one, made by putting other elements into a structure from the Materials Project or the Crystallography Open Database and relaxing it with the learned potential PET-OMat"}, "ground_state": {"method": "r²SCAN", "program": "our DFT code", "energy_above_hull_meV_per_atom": 0, "magnetic_order": "none"}, "run_times": {"this_property": ["Our DFT code, r²SCAN single point with Bader charges (10 atoms, 196 k-points): 10 s on 4 vCPUs (AMD EPYC)."]}}